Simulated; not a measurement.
{"formula": "Ge", "space_group": "Fd-3m", "property": "point defect", "of": {"defect": "Mo on Ge's site"}, "method": {"name": "r²SCAN supercell at one k-point, searched from several starting structures in PBEsol, corrected for its size, and set against HSE06's band edges, with the energies of the states that are stable or nearly so from a larger supercell of 128 atoms", "program": "VASP 6.6.1, with our DFT code for the band edges and the permittivity, and pydefect 0.10.1 for the correction", "known_error": "Twenty-nine levels of Ti to Cu, nearly all in tetrahedral semiconductors, were 0.2 eV from measured ones on average, but both in gaps of over 3.5 eV were 0.8 too high; formation energies were 0.5 eV off for Schottky and Frenkel pairs, nearly all in halides, and a like calculation of neutral oxygen vacancies was 0.8 eV off; those tests had no larger supercell and no 4d or 5d guest. This method failed a later check on impurities in Ge, which was that check's only host with a gap under 1 eV. It missed 7 of 21 measured levels, and we allowed at most a fifth. With each missed one put at a band edge, it was off by 24% of the gap on average, and a guess of mid-gap by 23%. That leaves out 9 more, which it hadn't settled or hadn't been run for."}, "caution": "Some of these results are doubtful; see the notes after them.", "values": {"host_band_gap_eV": 0.77, "stable_charges": [0, -1], "further_charges_may_be_stable": true, "transition_levels": [{"charges": "0/-1", "above_valence_band_eV": 0.66, "below_conduction_band_eV": 0.11}], "formation_energy_with_fermi_level_at_valence_band_top_eV": {"0": 3.0, "-1": 3.66, "-2": 4.52, "-3": 5.97}, "formation_energy_with_fermi_level_in_mid_gap_eV": 3.0, "growth_for_these_energies": {"favours_the_defect": "most", "chemical_potentials_from_elements_at_0_K_eV": {"Mo": -0.43, "Ge": 0.0}, "in_equilibrium_with": ["elemental Ge", "solid MoGe₂ from the Materials Project"]}, "unpaired_electrons": {"0": 2, "-1": null}}, "structure": {"origin_choice": 2, "cell": {"a": 5.673}, "sites": [["Ge", "8a", 0.125, 0.125, 0.125]], "relaxed_in": "r²SCAN", "starting_structure": "a measured one from the Crystallography Open Database"}, "ground_state": {"method": "r²SCAN", "program": "our DFT code", "energy_above_hull_meV_per_atom": 0, "magnetic_order": "none"}, "notes_on_the_results": {"notes": ["Charges from +2 to −4 were calculated, in a supercell of 54 atoms whose images lie 12.0 Å apart. There, at one mean-value k-point, away from Γ, VASP relaxed 33 defect structures with PBEsol, and then, with r²SCAN, the best at each charge that the defect held. A relaxation stops, often at its first step in the second functional, once it is predicted to gain under 4 meV more in the first or 8 meV in the second, and that gain is counted. One that runs out of steps may have up to 50 meV left. The size correction (after Kumagai and Oba) uses a static permittivity of 17.5. Across a direct gap of only 0.37 eV that permittivity may be too large, and so the correction too small.", "Aligned by the mean electrostatic potential, HSE06's valence-band top lies 0.12 eV below r²SCAN's, and its conduction-band bottom 0.24 eV above r²SCAN's, whose gap is 0.41 eV with the supercell's settings. Unless it is said below, a deep level stays put while those edges move, so its depth changes by that edge's shift.", "With r²SCAN, VASP also relaxed the states that are stable or nearly so in a larger supercell, of 128 atoms whose images lie 16.0 Å apart, and corrected them likewise. That changed their energies by +0.03 eV at 0, 0.00 eV at −1 and −0.06 eV at −2. The results include those changes, while the structures and any other state's energy are the first cell's. Counting from the valence-band top, the first cell alone gave (0/−1) at 0.69 eV.", "At a charge of 0, with two unpaired electrons and 85% of the atoms' spin on one Mo, it has 4 Ge at 2.50 Å, where Ge had 4 Ge at 2.46 Å. At a charge of −1, with one unpaired electron and 82% of the atoms' spin on one Mo, it has 4 Ge at 2.44 to 2.46 Å, where Ge had 4 Ge at 2.46 Å.", "These energies put the crystal 1 meV per atom above its competing phases of other formulas, which is within the functional's error, so it is taken as level with them, which narrows the chemical potentials' range or fixes them.", "Where Mo has a partly filled d or f shell, its levels are less sure, since r²SCAN misplaces such a shell. The spin isn't settled, since in the first supercell, with three unpaired electrons the charge of −1 lies only about 0.05 eV higher than with one.", "With the Fermi level at the valence-band top, the formation energy is 4.62 eV at a charge of +2 and 6.98 eV at −4. By these runs those charges are never stable, and in a larger cell the defect may not keep them.", "At a charge of −2 and −3, where it isn't stable, the last carriers may be the band's own, which only so small a cell holds near the defect. The level (0/−1) lies inside r²SCAN's own conduction band, and would leave the gap if it moved with that edge to HSE06's. The level (0/−1) lies so near the conduction-band bottom that the charge −1 may not be stable. Each charge's spin was chosen at a k-point that splits degenerate levels, and in PBEsol unless another came close there, so a higher one may be the true one. Only the nearest neighbours are listed, so longer bonds may be left out.", "The functionals r²SCAN, HSE06 and DD-RSH-CAM disagree on whether this defect can turn negative (an acceptor level): in r²SCAN it is stable at a charge of 0 and −1; in HSE06 and DD-RSH-CAM at 0. A level counts here however deep it is, and needn't dope the crystal. Further charges may be stable in each. No level has a value in two of them. These results aren't independent: each hybrid starts from r²SCAN's structures and spins and tries no other charge, and r²SCAN takes HSE06's band edges.", "Across a series of dopants on Ge's site in this crystal, r²SCAN, HSE06 and DD-RSH-CAM mostly agree on the trend of the levels that all three give as values. Among 17 dopants, 51 pairs of those levels have the same charges and lie at least 5% of the gap apart in some functional, and all three put 48 of these pairs in the same order. That leaves out any level that one of them doesn't settle, on which they may agree less. On whether a dopant can turn positive, negative, both or neither anywhere in the gap, they agree for 21 of the 24 whose stable charges all three give.", "The remaining notes are on the crystal's structure and ground state.", "In r²SCAN, a gap as narrow as this crystal's is often half the real one, or less."]}, "run_times": {"this_property": ["Our DFT code, r²SCAN single point (2 atoms, 6×6×6 k-mesh): 4 s on 4 vCPUs (Intel Xeon).", "Our DFT code, HSE06 single point with band energies (2 atoms, 7×7×7 k-mesh, bands at 3 k-points): 10 s on 16 vCPUs (AMD EPYC).", "Our DFT code, r²SCAN single point with band energies (2 atoms, 7×7×7 k-mesh, bands at 4 k-points): 5 s on 4 vCPUs (Intel Xeon).", "Our DFT code, r²SCAN DFPT Γ-point phonons, permittivity and Born charges with their ground state (2 atoms, 9×9×9 k-mesh, further k-points of its own for the field's response): 20 s on 4 vCPUs (Intel Xeon).", "pydefect, finite-size charge corrections, 39 runs: 2 to 4 s each on 4 vCPUs, summing to 91 s.", "Its runs, timed or not, include those on the perfect crystal, and any on an element, but not those behind its hull of competing phases."]}}